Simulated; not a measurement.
{"title": "On fluorinated wurtzite ZnO(10-10), with 11.9 F per nm², SiCl₄ hands one Cl to one Zn atom that has 1 already, and leaves with one of the surface's halogen atoms", "sort": "barrier of a ligand exchange", "process": "A model of a step in thermal atomic layer etching. Materials and reagents are varied systematically, so this pair needn't be a known or workable etch.", "equation": "F* + SiCl₄ → Cl* + SiFCl₃", "notation": "A star marks what is bound to the surface. Each gas is the one written molecule, though some would condense or form dimers, as those of Al and Ga do strongly.", "surface": "fluorinated wurtzite ZnO(10-10), with 11.9 F per nm². The reacting atom is one of the top Zn atoms, chosen for its bonds to F. Before any exchange it has 4 F and 1 O as neighbours, of which no F is terminal. Only paths that hand the ligand to that atom were searched. It already carries 1 Cl in place of as many of the surface's F, in the lowest form that a search with the potential and DFT's relaxations found.", "series": [{"series": "On fluorides and fluorinated surfaces, SiCl₄ hands one Cl to a metal atom that has 1 already, and leaves with one of the surface's halogen atoms", "what_changes": "the surface", "here": "fluorinated wurtzite ZnO(10-10), with 11.9 F per nm²"}, {"series": "On fluorinated wurtzite ZnO(10-10), with 11.9 F per nm², a reagent hands one Cl to one Zn atom that has 1 already, and leaves with one of the surface's halogen atoms", "what_changes": "the reagent", "here": "SiCl₄"}, {"series": "On fluorinated wurtzite ZnO(10-10), with 11.9 F per nm², SiCl₄ hands one Cl after another to one Zn atom", "what_changes": "the number that the atom has already", "here": 1}], "method": {"slab": "The slab was cut from the bulk crystal, with 4 bilayers, of which the lowest 2 are held. Some of the top layer's O were each exchanged for two F, at places that were sought with the learned potential PET-MAD and ranked in r²SCAN+rVV10. That layer is an oxyfluoride, with about a quarter of the F below the surface. Its back has the same ending, which is held too. For this record DFT relaxed all but the 72 held atoms of the slab's 144 (Zn₆₄O₄₈ClF₃₁), in a periodic cell of 12.23 by 12.23 Å at 116° (1.34 nm²) that is 30 Å high.", "dft": "Plane-wave PAW DFT, with a cutoff of 570 eV (around which the plane waves fade out), the Γ point alone, Gaussian smearing of 0.02 eV and a dipole correction. Each gas is one molecule in a box, at the same cutoff. Structures were converged on r²SCAN+rVV10's own forces, to 0.03 eV/Å unless a doubt says otherwise, by our optimiser, in which a learned potential only chooses the next point. Each energy is then a single point with a search for lower electronic states, magnetic ones included. The values in HSE06-D3(BJ), rev-vdW-DF2, RPBE and ωB97M-V are such single points on r²SCAN+rVV10's structures, and not those methods' own minima or saddles. RPBE has no dispersion term, so can put a state that dispersion binds, as it does a large adsorbed molecule, far too high.", "search": "Paths were searched with the potential PET-MAD (PET-MAD-S 1.6, learned from r²SCAN without spin), with D3(BJ) added. From 64 choices of reacting atoms it relaxed 218 poses with the bonds half made, tried to climb from 32 of them to saddles, and drove the bonds from 20 other starts, and found 14 paths, repeats included. The choices were of these sorts: Si goes to a bridging F of the same Zn atom; Si goes to a bridging F that isn't bonded to that Zn atom. 3 of the lowest paths were then tried in DFT. The record gives one that runs downhill from the gas if there is one, and otherwise the lowest, preferring those without side reactions. Each saddle has a negative curvature in DFT, and was followed down on both sides. A lower path, or another reaction altogether, may exist. Any barrier between the gas and the path's start wasn't searched for in DFT. Where a path's products lie above its saddle, it was ranked mostly by their energy in the potential. The potential also searched for deeper bound states, from about 30 starts in which the ligand had already passed. In r²SCAN+rVV10, none had a rise to the products over 0.1 eV above the path's largest.", "zero_point_terms": "They are harmonic, from the vibrations of 12 atoms at and around the reacting bonds, with all the others held.", "warnings": "The optimiser's points go through the program's interface for dynamics, which can warn of a trajectory's energy whenever the search jumps to an unrelated structure. A real change of electronic state at a given structure shows against its single point, and is then listed as a doubt."}, "known_errors": ["This sort missed our check against the temperatures at which chlorosilanes begin to exchange Cl for F on fluoride powders, which tests only an order. Over 14 cases, the path's highest point over the free reagent in r²SCAN+rVV10 put 16 of 22 like pairs (73%) in the measured order, where the mark was 75% and chance gives 50%. No other reagent or sort of surface was tested. Si(CH₃)₄, which doesn't react, lay above SiCl₄ on 5 of the 5 fluorides that have both values, where the mark was 5 of 6. No single step's measured barrier was found.", "A search with twice the effort and another seed led DFT to a highest saddle or a product over 0.1 eV lower in 8 of 28 repeated cases (by up to 1.19 eV), and to another sort of outcome in 3. On bare oxides alone, it found a lower one in 4 of 7. A finer k-mesh changed 14 cases' energies by 0.003 eV on average (0.4% of their mean size), and by at most 0.01.", "Molecules and crystals passed our check of the changes between like cases, against measured or tabulated enthalpies, which include the vibrations that these energies lack. r²SCAN+rVV10's mean errors, with their shares of the enthalpies' mean size, were 0.17 eV (5%) for 19 sublimations of halides, 0.10 eV (9%) for 13 gaseous dimers and adducts, 0.31 eV (33%) for 9 gas reactions that each exchange two to four F for Cl (half of it from InF₃ alone) and 0.33 eV (35%) for 4 reactions that form gaseous acetylacetonates. In the first two groups its values mostly lie above the enthalpies. On r²SCAN+rVV10's structures the four shares were 4, 8, 50 and 52% in HSE06-D3(BJ); 11, 10, 39 and 46% in rev-vdW-DF2; 43, 42, 41 and 53% in RPBE; 4, 5, 35 and 24% in ωB97M-V.", "Energies are electronic ones, extrapolated to no smearing, with no zero-point, thermal or entropy terms and no spin–orbit coupling. They hold for this slab and coverage, and the slab's size wasn't varied for this case."], "reacting_bonds": {"site_and_mechanism": "Si goes to a bridging F of the same Zn atom", "bonds_to_form": ["Cl146–Zn130", "Si145–F143"], "bonds_to_break": ["Si145–Cl146"], "bonds_free_to_break_or_stay": ["F143–Zn130"]}, "outcome": "One saddle was found on the path.", "values": [{"quantity": "barrier", "definition": "The energy of the saddle less that of the adsorbed complex. The path itself starts 0.15 eV above the latter, and no barrier between those two was calculated.", "eV": {"r²SCAN+rVV10": 0.57, "HSE06-D3(BJ)": 0.6, "rev-vdW-DF2": 0.58, "RPBE": 0.79, "ωB97M-V": 0.55}, "agreement": "The slab's 4 methods with dispersion span 0.05 eV, or 9% of r²SCAN+rVV10's value.", "zero_point_term_to_add_eV": {"r²SCAN+rVV10": 0.0}}, {"quantity": "saddle's energy from the gas", "definition": "The energy of the saddle less that of the reactants apart. It's negative where the saddle lies below the gas's level.", "eV": {"r²SCAN+rVV10": 0.03, "HSE06-D3(BJ)": 0.03, "rev-vdW-DF2": 0.21, "RPBE": 1.26, "ωB97M-V": 0.01}, "agreement": "The slab's 4 methods with dispersion agree on the sign, and span 0.20 eV.", "zero_point_term_to_add_eV": {"r²SCAN+rVV10": 0.01}}, {"quantity": "reverse barrier", "definition": "The energy of the saddle less that of the path's end.", "eV": {"r²SCAN+rVV10": 1.54, "HSE06-D3(BJ)": 1.55, "rev-vdW-DF2": 1.46, "RPBE": 1.61, "ωB97M-V": 1.49}, "agreement": "The slab's 4 methods with dispersion span 0.09 eV, or 6% of r²SCAN+rVV10's value.", "zero_point_term_to_add_eV": {"r²SCAN+rVV10": -0.02}}, {"quantity": "largest rise", "definition": "Each method's own largest rise from one state to a later one, between the reactants and the products, among the states that it calculated. In r²SCAN+rVV10 it's from the adsorbed complex to the saddle.", "eV": {"r²SCAN+rVV10": 0.57, "HSE06-D3(BJ)": 0.6, "rev-vdW-DF2": 0.58, "RPBE": 1.26, "ωB97M-V": 0.55}, "agreement": "The slab's 4 methods with dispersion span 0.05 eV, or 9% of r²SCAN+rVV10's value.", "zero_point_term_to_add_eV": {"r²SCAN+rVV10": 0.0}}, {"quantity": "adsorption energy", "definition": "The energy of the adsorbed complex less that of the reactants apart. It's negative where the gas binds, before it reacts. Only places near the reacting sites were searched.", "eV": {"r²SCAN+rVV10": -0.54, "HSE06-D3(BJ)": -0.57, "rev-vdW-DF2": -0.37, "RPBE": 0.46, "ωB97M-V": -0.55}, "agreement": "The slab's 4 methods with dispersion agree on the sign, and span 0.20 eV, or 37% of r²SCAN+rVV10's value. RPBE, without dispersion, has the opposite sign to r²SCAN+rVV10.", "zero_point_term_to_add_eV": {"r²SCAN+rVV10": 0.02}}, {"quantity": "reaction energy", "definition": "The energy of the products apart less that of the reactants apart. It's negative where the step releases energy. The surface after was relaxed from this path's end, and may not be in its lowest form.", "eV": {"r²SCAN+rVV10": -0.98, "HSE06-D3(BJ)": -0.99, "rev-vdW-DF2": -0.91, "RPBE": -0.77, "ωB97M-V": -0.96}, "agreement": "The slab's 4 methods with dispersion agree on the sign, and span 0.08 eV, or 8% of r²SCAN+rVV10's value. RPBE, without dispersion, has the same sign as r²SCAN+rVV10.", "zero_point_term_to_add_eV": {"r²SCAN+rVV10": 0.01}}, {"quantity": "reaction energy before anything leaves", "definition": "The energy of the path's end less that of the reactants apart.", "eV": {"r²SCAN+rVV10": -1.51, "HSE06-D3(BJ)": -1.52, "rev-vdW-DF2": -1.25, "RPBE": -0.35, "ωB97M-V": -1.49}, "agreement": "The slab's 4 methods with dispersion agree on the sign, and span 0.27 eV, or 18% of r²SCAN+rVV10's value. RPBE, without dispersion, has the same sign as r²SCAN+rVV10.", "zero_point_term_to_add_eV": {"r²SCAN+rVV10": 0.03}}, {"quantity": "desorption energy of what leaves", "definition": "The energy of the products apart less that of the path's end. It includes the surface's relaxation afterwards, and no barrier to it was searched for.", "eV": {"r²SCAN+rVV10": 0.53, "HSE06-D3(BJ)": 0.53, "rev-vdW-DF2": 0.35, "RPBE": -0.41, "ωB97M-V": 0.52}, "agreement": "The slab's 4 methods with dispersion agree on the sign, and span 0.18 eV, or 34% of r²SCAN+rVV10's value. RPBE, without dispersion, has the opposite sign to r²SCAN+rVV10.", "zero_point_term_to_add_eV": {"r²SCAN+rVV10": -0.02}}], "rate_constants": {"about": "log₁₀ of rates in s⁻¹ over one saddle at one site, by harmonic transition-state theory. Each takes its method's energies, and r²SCAN+rVV10's quantum vibrations of the atoms that the zero-point terms cover, with those under 50 cm⁻¹ raised to that. The spread is that of the methods with dispersion. It isn't the whole error, since tunnelling, other paths, anharmonic motion and the other atoms' entropy are left out. None is given where a barrier is too low for the theory, or from a molecule that the method binds by under 3kT. They haven't been checked against measurements, and aren't rates of growth or etching.", "tables": [{"of": "From the gas over the saddle. It's for a free site and an ideal gas at 1 Torr, and holds while adsorbed molecules mostly desorb again. None is given where they would mostly fill the site.", "rates": [{"celsius": 150, "log10_per_second": {"r²SCAN+rVV10": -0.4, "HSE06-D3(BJ)": -0.4, "rev-vdW-DF2": -2.5, "RPBE": -15.0, "ωB97M-V": -0.1}, "spread_in_decades": 2.4}, {"celsius": 250, "log10_per_second": {"r²SCAN+rVV10": -0.1, "HSE06-D3(BJ)": -0.2, "rev-vdW-DF2": -1.9, "RPBE": -11.9, "ωB97M-V": 0.1}, "spread_in_decades": 2.0}, {"celsius": 350, "log10_per_second": {"r²SCAN+rVV10": 0.1, "HSE06-D3(BJ)": 0.0, "rev-vdW-DF2": -1.4, "RPBE": -9.9, "ωB97M-V": 0.3}, "spread_in_decades": 1.7}]}, {"of": "From the adsorbed complex over the saddle. The molecule can desorb instead, so this doesn't rank gases by how readily they react.", "rates": [{"celsius": 150, "log10_per_second": {"r²SCAN+rVV10": 4.9, "HSE06-D3(BJ)": 4.5, "rev-vdW-DF2": 4.7, "RPBE": null, "ωB97M-V": 5.1}, "spread_in_decades": 0.6}, {"celsius": 250, "log10_per_second": {"r²SCAN+rVV10": 6.2, "HSE06-D3(BJ)": 5.9, "rev-vdW-DF2": 6.1, "RPBE": null, "ωB97M-V": 6.4}, "spread_in_decades": 0.5}, {"celsius": 350, "log10_per_second": {"r²SCAN+rVV10": 7.0, "HSE06-D3(BJ)": 6.8, "rev-vdW-DF2": 7.0, "RPBE": null, "ωB97M-V": 7.2}, "spread_in_decades": 0.4}]}, {"of": "Backwards from the path's end over the saddle. The molecule can desorb instead, so this doesn't rank gases by how readily they react.", "rates": [{"celsius": 150, "log10_per_second": {"r²SCAN+rVV10": -6.3, "HSE06-D3(BJ)": -6.5, "rev-vdW-DF2": -5.4, "RPBE": null, "ωB97M-V": -5.7}, "spread_in_decades": 1.1}, {"celsius": 250, "log10_per_second": {"r²SCAN+rVV10": -2.8, "HSE06-D3(BJ)": -3.0, "rev-vdW-DF2": -2.1, "RPBE": null, "ωB97M-V": -2.4}, "spread_in_decades": 0.9}, {"celsius": 350, "log10_per_second": {"r²SCAN+rVV10": -0.5, "HSE06-D3(BJ)": -0.6, "rev-vdW-DF2": 0.1, "RPBE": null, "ωB97M-V": -0.1}, "spread_in_decades": 0.7}]}]}, "states": {"about": "All of these are r²SCAN+rVV10's, unless a key names another method. An atom's number is its place in the cell, and a bonded neighbour is any atom within about 1.3 times the sum of the covalent radii, which at a saddle can be a mere contact. Energies count from the surface before the step, with any arriving gas far away. An imaginary wavenumber is from DFT's curvature along a direction that the optimiser's model gave, so its size is a lower limit. A slab's gap and edges are those of the whole thin slab at its k-points, surface states and underside included, so they aren't the material's own. Where a molecule has no bound empty level, its LUMO is a state of its box. The dipole is the whole cell's, and is positive where its positive end is on top.", "in_order": [{"state": "the surface before the step", "is": "a minimum", "lengths_Å": {"F143–Zn130": 1.94}, "bonded_neighbours_Å": {"Zn130": "F143 1.94, F121 2.07, F138 2.28, O116 1.99, Cl144 2.27", "F143": "Zn132 1.92, Zn130 1.94"}, "bader_charges_e": {"Zn130": 1.37, "F143": -0.74}, "gap_eV": {"r²SCAN+rVV10": 1.79, "HSE06-D3(BJ)": 3.06}, "band_edges_from_the_vacuum_eV": {"r²SCAN+rVV10": {"highest_filled": -7.93, "lowest_empty": -6.14}, "HSE06-D3(BJ)": {"highest_filled": -8.87, "lowest_empty": -5.81}}, "dipole_e_Å": -0.05}, {"state": "the arriving gas", "is": "a molecule of SiCl₄", "lengths_Å": {"Si145–Cl146": 2.02}, "bonded_neighbours_Å": {"Si145": "Cl149 2.02, Cl146 2.02, Cl147 2.02, Cl148 2.02", "Cl146": "Si145 2.02"}, "bader_charges_e": {"Si145": 3.03, "Cl146": -0.76}, "homo_lumo_gap_eV": {"r²SCAN+rVV10": 7.08, "HSE06-D3(BJ)": 7.89}}, {"state": "the adsorbed complex", "is": "a minimum off the path, the lowest that was found with the gas whole, which may lie at another site", "energy_eV": -0.54, "lengths_Å": {"Si145–Cl146": 2.04, "Cl146–Zn131": 3.27, "Cl147–Zn134": 3.48}, "bonded_neighbours_Å": {"Zn131": "F139 1.92, F141 1.94, F120 2.10, F107 2.25, O118 2.01", "Zn134": "O126 1.90, O118 2.09, F141 1.94, F136 1.95", "Si145": "Cl148 2.01, Cl149 2.02, Cl147 2.02, Cl146 2.04", "Cl146": "Si145 2.04", "Cl147": "Si145 2.02"}, "bader_charges_e": {"Zn131": 1.45, "Zn134": 1.41, "Si145": 3.03, "Cl146": -0.75, "Cl147": -0.75, "sum over the atoms from the gas": 0.04}, "gap_eV": {"r²SCAN+rVV10": 1.78, "HSE06-D3(BJ)": 3.05}, "dipole_e_Å": 0.13}, {"state": "the path's start", "is": "a minimum", "energy_eV": -0.39, "lengths_Å": {"Cl146–Zn130": 4.14, "Si145–F143": 3.18, "Si145–Cl146": 2.04, "F143–Zn130": 1.93}}, {"state": "the saddle", "is": "a saddle", "energy_eV": 0.03, "lengths_Å": {"Cl146–Zn130": 3.25, "Si145–F143": 1.94, "Si145–Cl146": 2.18, "F143–Zn130": 2.06}, "angles_deg": {"Si145–Cl146–Zn130": 81, "F143–Zn130–Cl146": 53, "Cl146–Si145–F143": 78, "Zn130–F143–Si145": 130}, "imaginary_wavenumber_per_cm": 37, "bonded_neighbours_Å": {"Zn130": "O116 1.96, F121 2.04, F143 2.06, F138 2.23, Cl144 2.25", "F143": "Si145 1.94, Zn130 2.06, Zn132 2.24", "Si145": "F143 1.94, Cl147 2.04, Cl148 2.05, Cl149 2.08, Cl146 2.18", "Cl146": "Si145 2.18, Zn132 2.55"}, "bader_charges_e": {"Zn130": 1.37, "F143": -0.84, "Si145": 3.03, "Cl146": -0.7}, "gap_eV": {"r²SCAN+rVV10": 1.7, "HSE06-D3(BJ)": 2.69}, "dipole_e_Å": -0.24, "other_bonds_since_the_reactants": "Zn132–Cl146 formed"}, {"state": "the path's end", "is": "a minimum", "energy_eV": -1.51, "lengths_Å": {"Cl146–Zn130": 2.32, "Si145–F143": 1.6, "Si145–Cl146": 3.87, "F143–Zn130": 3.62}, "bonded_neighbours_Å": {"Zn130": "O116 2.00, F121 2.05, F138 2.24, Cl144 2.30, Cl146 2.32", "F143": "Si145 1.60", "Si145": "F143 1.60, Cl147 2.01, Cl148 2.01, Cl149 2.01", "Cl146": "Zn132 2.26, Zn130 2.32"}, "bader_charges_e": {"Zn130": 1.31, "F143": -0.87, "Si145": 3.13, "Cl146": -0.59}, "gap_eV": {"r²SCAN+rVV10": 1.78, "HSE06-D3(BJ)": 3.05}, "dipole_e_Å": 0.16, "other_bonds_since_the_reactants": "Zn132–Cl146 formed, and Zn132–F143 parted"}, {"state": "the surface after the step", "is": "a minimum", "lengths_Å": {"Cl146–Zn130": 2.31}, "bonded_neighbours_Å": {"Zn130": "O116 1.99, F121 2.07, F138 2.25, Cl144 2.30, Cl146 2.31", "Cl146": "Zn132 2.26, Zn130 2.31"}, "bader_charges_e": {"Zn130": 1.31, "Cl146": -0.58}, "gap_eV": {"r²SCAN+rVV10": 1.78, "HSE06-D3(BJ)": 3.05}, "band_edges_from_the_vacuum_eV": {"r²SCAN+rVV10": {"highest_filled": -7.88, "lowest_empty": -6.1}, "HSE06-D3(BJ)": {"highest_filled": -8.82, "lowest_empty": -5.77}}, "dipole_e_Å": -0.02, "other_bonds_since_the_reactants": "Zn132–Cl146 formed"}, {"state": "the leaving gas", "is": "a molecule of SiCl₃F", "lengths_Å": {"Si145–F143": 1.57}, "bonded_neighbours_Å": {"F143": "Si145 1.57", "Si145": "F143 1.57, Cl147 2.01, Cl149 2.01, Cl148 2.01"}, "bader_charges_e": {"F143": -0.86, "Si145": 3.14}, "homo_lumo_gap_eV": {"r²SCAN+rVV10": 7.46, "HSE06-D3(BJ)": 8.19}}]}, "structures": {"about": "Positions in Å of the reacting groups and the atoms that hold them, with the vacuum along +z. The minima and saddles are r²SCAN+rVV10's. The slab is periodic in its plane, so two bonded atoms may be printed a cell apart.", "the path's start": "O116 0.63 7.17 16.31; F121 1.84 4.46 16.84; Zn130 0.24 5.60 17.48; Zn132 2.03 7.90 17.71; F138 -1.05 4.76 15.85; F143 1.31 6.50 18.82; Cl144 -1.24 4.39 18.71; Si145 0.71 8.13 21.48; Cl146 -0.27 8.93 19.89; Cl147 0.05 6.25 21.82; Cl148 2.70 8.14 21.13; Cl149 0.32 9.28 23.10", "the saddle": "O116 0.61 7.14 16.35; F121 1.83 4.46 16.76; Zn130 0.25 5.56 17.44; Zn132 1.96 8.01 17.68; F138 -1.05 4.74 15.83; F143 1.69 6.10 18.81; Cl144 -1.30 4.46 18.66; Si145 1.52 6.82 20.60; Cl146 0.16 8.10 19.48; Cl147 1.12 4.90 21.15; Cl148 3.48 7.39 20.37; Cl149 1.09 7.76 22.40", "the path's end": "O116 0.64 7.17 16.27; F121 1.74 4.55 16.79; Zn130 0.18 5.67 17.50; Zn132 1.99 8.01 17.63; F138 -1.04 4.79 15.84; F143 2.94 3.98 19.12; Cl144 -1.32 4.37 18.67; Si145 3.24 4.23 20.67; Cl146 0.87 6.96 19.30; Cl147 4.33 2.70 21.38; Cl148 4.20 5.99 20.81; Cl149 1.46 4.27 21.59"}, "run_times": ["search for low forms with the learned potential PET-MAD and D3(BJ), 2 runs (144 atoms): 975 to 1,432 s each on 16 vCPUs (AMD EPYC).", "r²SCAN+rVV10 relaxation, with the learned potential PET-MAD choosing the steps, 14 runs (144 to 149 atoms): 44 to 183 s each on 16 vCPUs (AMD EPYC, Intel Xeon).", "r²SCAN+rVV10 single point, with a search for lower electronic states, 17 runs (144 to 149 atoms): 71 to 292 s each on 16 vCPUs (AMD EPYC, Intel Xeon, Intel Xeon 6975P-C).", "search for a molecule's low forms with the learned potential OrbMol-v2, 2 runs (5 atoms): 13 to 18 s each on 8 vCPUs (AMD EPYC).", "search for the step's paths with the learned potential PET-MAD and D3(BJ) (149 atoms): 3,694 s on 16 vCPUs (Intel Xeon).", "r²SCAN+rVV10 relaxation of a molecule in the DFT code, with the learned potential PET-MAD choosing the steps, 3 runs (5 atoms): 16 to 57 s each on 8 vCPUs (AMD EPYC, Intel Xeon).", "r²SCAN+rVV10 single point of a molecule in the DFT code, with a search for lower electronic states, 5 runs (5 atoms): 22 to 78 s each on 8 vCPUs (AMD EPYC, Intel Xeon).", "r²SCAN+rVV10 search for saddles and their ends in the DFT code, with the learned potential PET-MAD choosing the steps (149 atoms): 2,247 s on 16 vCPUs (Intel Xeon).", "rev-vdW-DF2 single point of a molecule in the DFT code, with a search for lower electronic states, 4 runs (5 atoms): 15 to 26 s each on 8 vCPUs (AMD EPYC).", "RPBE single point of a molecule in the DFT code, with a search for lower electronic states, 4 runs (5 atoms): 8 to 12 s each on 8 vCPUs (AMD EPYC).", "HSE06-D3(BJ) single point of a molecule in the DFT code, with a search for lower electronic states, 4 runs (5 atoms): 16 to 29 s each on 8 vCPUs (AMD EPYC).", "ωB97M-V single point of a molecule in the DFT code, with a search for lower electronic states, 4 runs (5 atoms): 55 to 99 s each on 8 vCPUs (AMD EPYC).", "rev-vdW-DF2 single point, with a search for lower electronic states, 4 runs (144 atoms): 48 to 82 s each on 16 vCPUs (AMD EPYC).", "RPBE single point, with a search for lower electronic states, 4 runs (144 atoms): 33 to 67 s each on 16 vCPUs (AMD EPYC).", "HSE06-D3(BJ) single point, with a search for lower electronic states, 2 runs (144 atoms): 17 to 21 s each on one H100.", "ωB97M-V single point, with a search for lower electronic states, 4 runs (144 atoms): 29 to 35 s each on one H200.", "rev-vdW-DF2 single points on 4 structures in the DFT code, with a search for lower electronic states (149 atoms): 255 s on 16 vCPUs (AMD EPYC).", "RPBE single points on 4 structures in the DFT code, with a search for lower electronic states (149 atoms): 948 s on 16 vCPUs (Intel Xeon).", "HSE06-D3(BJ) single points on 4 structures in the DFT code, with a search for lower electronic states (149 atoms): 3,257 s on 16 vCPUs (AMD EPYC 9755).", "ωB97M-V single points on 4 structures in the DFT code, with a search for lower electronic states (149 atoms): 12,314 s on 16 vCPUs (Intel Xeon).", "r²SCAN+rVV10 force constants by finite differences in the DFT code, 5 runs (144 to 149 atoms): 570 to 872 s each on 16 vCPUs (AMD EPYC, Intel Xeon 6975P-C).", "r²SCAN+rVV10 force constants by finite differences in the DFT code, 2 runs (5 atoms): 74 to 100 s each on 8 vCPUs (AMD EPYC).", "search for bound states with the learned potential PET-MAD and D3(BJ) (149 atoms): 306 s on 16 vCPUs (Intel Xeon).", "HSE06-D3(BJ) single point, with a search for lower electronic states, 2 runs (144 atoms): 15 to 18 s each on one H200.", "r²SCAN+rVV10 relaxation of a molecule in the DFT code, with the learned potential OrbMol-v2 choosing the steps, 2 runs (5 atoms): 16 to 17 s each on 16 vCPUs (AMD EPYC)."]}